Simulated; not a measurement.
{"formula": "In8As7P", "space_group": "F-43m", "property": "point defect", "of": {"defect": "P on In's site", "site": ["In", "16e", 0.1251, 0.1251, 0.1251]}, "method": {"name": "HSE06 supercell at one k-point, with the atoms held where r²SCAN+rVV10 left them after a search in PBEsol, and corrected for its size", "program": "VASP 6.6.1, with our DFT code for the band gap and the permittivities, and pydefect 0.10.1 for the correction", "known_error": "This sort of defect wasn't checked systematically, but donors' levels deeper than 0.1 eV were 0.3 eV from measured ones on average, and anion vacancies' 0.5 eV."}, "notes": ["A shallow level's depth isn't the hybrid's own, since the model takes its mass and permittivity from the study in r²SCAN."], "caution": "Some of these results are doubtful; see the notes after them.", "structure": {"cell": {"a": 12.114}, "sites": [["In", "16e", 0.1251, 0.1251, 0.1251], ["In", "16e", 0.6228, 0.6228, 0.6228], ["As", "4a", 0, 0, 0], ["As", "24g", 0.5004, 0.25, 0.25], ["P", "4b", 0.5, 0.5, 0.5]], "relaxed_in": "r²SCAN+rVV10", "starting_structure": "an ordered model of a disordered alloy, made by putting other elements into a structure from the Materials Project or the Crystallography Open Database and relaxing it with the learned potential PET-OMat"}, "values": {"host_band_gap_eV": 0.53, "stable_charges": [2, 1, 0], "further_charges_may_be_stable": true, "transition_levels": [{"charges": "+2/+1", "above_valence_band_eV": 0.52, "below_conduction_band_eV": 0.01, "kind": "shallow donor"}, {"charges": "+1/0", "above_valence_band_eV": 0.53, "below_conduction_band_eV": 0.0, "kind": "shallow donor"}]}, "ground_state": {"method": "r²SCAN+rVV10", "program": "our DFT code", "energy_above_hull_meV_per_atom": 2, "magnetic_order": "none"}, "notes_on_the_results": {"notes": ["Charges from +2 to 0 were calculated, in a supercell of 64 atoms whose images lie 12.1 Å apart. There, at one mean-value k-point, away from Γ, VASP relaxed nine defect structures with PBEsol, and then, with r²SCAN+rVV10, the best at each charge that the defect held. A relaxation stops, often at its first step in the second functional, once it is predicted to gain under 4 meV more in the first or 8 meV in the second, and that gain is counted. One that runs out of steps may have up to 50 meV left. The size correction (after Kumagai and Oba) uses a static permittivity of 14.5, from our DFT code's perturbation theory with r²SCAN. That functional gives this crystal a direct gap of only 0.26 eV, so the permittivity is a rough one, from a coarse k-mesh that avoids the points of high symmetry. Of two sites it is on the one that is lowest at a charge of +2, by 0.23 eV in PBEsol. Its other charges were started only there, and on another site its levels may differ.", "VASP then ran HSE06 on three of the defect's structures and on the perfect cell, with the atoms held. Those are the states that were stable in r²SCAN or might become so, and the hybrid hasn't tested any other charge. The valence-band top is the perfect cell's highest level, moved by r²SCAN's step from its k-point to the true top, and the gap of 0.5 eV is HSE06's by our DFT code.", "As the Fermi level rises through the gap, the defect's charge goes from +2 to +1, then 0. (+2/+1) is shallow: no deeper state of its electron was found, and a hydrogen-like model with a calculated band mass of 0.051 free-electron masses binds it by roughly 0.013 eV. (+1/0) is shallow: no deeper state of its electron was found, and a hydrogen-like model with a calculated band mass of 0.051 free-electron masses binds it by under 0.01 eV. No negative state was found to be stable in the gap.", "Counting from the valence-band top, the study from r²SCAN+rVV10's energies, in the same gap, has (+2/+1) at 0.43 eV; (+1/0) not settled.", "At a charge of +2, it has 4 As at 2.38 Å, where In had 4 As at 2.62 Å.", "No run was made at a negative charge, since the search stops where PBEsol shows no level of the defect's own for more electrons, so such a state isn't ruled out.", "With so narrow a gap in r²SCAN the bands are far from parabolic, so the band mass is rough, and so is a shallow level's depth. Only the nearest neighbours are listed, so longer bonds may be left out.", "The remaining notes are on the crystal's structure and ground state.", "In r²SCAN+rVV10, a gap as narrow as this crystal's is often half the real one, or less."]}, "run_times": {"this_property": ["Our DFT code, r²SCAN single point, 2 runs (16 atoms): 9 s (3×3×3 k-mesh) and 18 s (5×5×5 k-mesh) on 4 vCPUs (AMD EPYC).", "Our DFT code, r²SCAN single point with band energies (16 atoms, 4×4×4 k-mesh, bands at 32 k-points): 14 s on 16 vCPUs (AMD EPYC).", "Our DFT code, r²SCAN single point with band energies, 3 runs (16 atoms, 4×4×4 k-mesh): from 13 s (bands at 2 k-points) to 17 s (bands at 4 k-points) on 4 vCPUs (AMD EPYC), summing to 45 s.", "Our DFT code, HSE06 single point (16 atoms, 4×4×4 k-mesh): 1.7 min on 16 vCPUs (AMD EPYC).", "Our DFT code, HSE06 single point with band energies (16 atoms, 4×4×4 k-mesh, bands at 2 k-points): 2.8 min on 16 vCPUs (AMD EPYC).", "Our DFT code, r²SCAN DFPT permittivity and Born charges with their ground state (16 atoms, 3×3×3 k-mesh): 91 s on 16 vCPUs (AMD EPYC).", "Our DFT code, r²SCAN DFPT Γ-point phonons with their ground state (16 atoms, 3×3×3 k-mesh): 12 min on 16 vCPUs (AMD EPYC).", "pydefect, finite-size charge corrections, 8 runs: 2 to 3 s each on 4 vCPUs, summing to 20 s.", "Its runs, timed or not, include those on the perfect crystal, and the semilocal search for the defect's structures."]}}